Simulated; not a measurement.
{"formula": "SrCaGe2", "space_group": "Pmc2_1", "property": "electric field gradients and quadrupole couplings", "method": {"name": "r²SCAN", "program": "dft", "known_error": "In our tests on 74 crystals, 83 quadrupole couplings of various elements lay typically 10% from the measured ones, and within 25% four times in five, though small ones can be far off."}, "notes": ["The gradients are for atoms at rest. Vzz is the tensor's principal value of largest size. A coupling is the size of eQVzz/h, for the isotope's tabulated quadrupole moment Q (Stone, IAEA, INDC(NDS)-0833, 2021). A site's number counts its element's sites in the structure's order."], "caution": "Some of these results are doubtful; see the notes after them.", "structure": {"cell": {"a": 4.082, "b": 6.016, "c": 8.697}, "sites": [["Sr", "2a", 0, 0.133, 0], ["Ca", "2b", 0.5, 0.367, 0.3626], ["Ge", "2a", 0, 0.3797, 0.6406], ["Ge", "2b", 0.5, 0.1405, 0.7182]], "relaxed_in": "r²SCAN", "starting_structure": "a calculated one from the Alexandria database"}, "values": {"sites": {"Sr": {"Vzz_1e21_V_per_m2": 3.82, "asymmetry": 0.1, "isotope": "87Sr", "quadrupole_coupling_size_MHz": 28.2, "highest_NQR_line_MHz": 4.69}, "Ca": {"Vzz_1e21_V_per_m2": 1.86, "asymmetry": 0.27, "Vzz_axis": "at 58° to its shortest bond (to Ge)", "isotope": "43Ca", "quadrupole_coupling_size_MHz": 1.83, "highest_NQR_line_MHz": 0.39}, "Ge1": {"Vzz_1e21_V_per_m2": -10.7, "asymmetry": 0.76, "isotope": "73Ge", "quadrupole_coupling_size_MHz": 50.7, "highest_NQR_line_MHz": 8.04}, "Ge2": {"Vzz_1e21_V_per_m2": -12.8, "asymmetry": 0.45, "isotope": "73Ge", "quadrupole_coupling_size_MHz": 60.8, "highest_NQR_line_MHz": 9.96}}}, "ground_state": {"method": "r²SCAN", "program": "dft", "energy_above_hull_meV_per_atom": 29, "magnetic_order": "none"}, "notes_on_the_results": {"notes": ["At Sr, Ge1 and Ge2, a coarser mesh of k-points may change the gradient by up to a quarter, or by 0.04 × 10²¹ V/m² where it is small."]}, "run_times": {"this_property": ["r²SCAN single point with electric field gradients, 2 runs (8 atoms): 17 s (880 k-points) and 27 s (1,820 k-points) on 16 vCPUs (AMD EPYC)."]}}